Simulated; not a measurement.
{"formula": "Mn3Te2Se2", "space_group": "C2/m", "property": "altermagnetism and spin splitting", "method": {"name": "r²SCAN", "program": "dft", "known_error": "Its classing of a given order agreed with a second analysis for all 137 antiferromagnets in our tests, so it is as sure as the calculated order and structure."}, "notes": ["The values leave out spin–orbit coupling.", "The remaining notes are on the crystal's structure and ground state.", "Without a U, r²SCAN can turn an insulating sulfide or selenide with moments into a metal, as r²SCAN did GaV₄S₈ in our tests, though most such metals had no gap in HSE06 either.", "r²SCAN can give a metal moments that are too large, or that the real one lacks, and can choose the wrong order.", "r²SCAN's large moments on Mn made several metals' volumes over 5% too large in our tests."], "caution": "The crystal's structure or ground state is in some doubt; see the notes after the results.", "values": {"is_altermagnet": false, "largest_spin_moment_within_a_sphere_μB": 4.01}, "structure": {"cell": {"a": 14.107, "b": 3.979, "c": 6.631, "beta": 118.61}, "sites": [["Mn", "2a", 0, 0, 0], ["Mn", "4i", 0.2671, 0, 0.2115], ["Te", "4i", 0.3642, 0, 0.6962], ["Se", "4i", 0.119, 0, 0.8006]], "relaxed_in": "r²SCAN", "starting_structure": "a calculated one from the Alexandria database"}, "ground_state": {"method": "r²SCAN", "program": "dft", "energy_above_hull_meV_per_atom": 68, "magnetic_order": "antiferromagnetic"}, "notes_on_the_results": {"notes": ["In the calculated order, spins are opposed in all of the Mn2–Mn2 pairs at 3.28 Å and in none of the Mn1–Mn2 pairs at 3.33 Å. An element's sites are numbered as they come in the structure. The real crystal's pattern can be another.", "It isn't an altermagnet, since a translation takes one spin's atoms to the other's, which makes the two spins' bands the same at every k-point. None of the orders that were searched is one.", "The remaining notes are on the crystal's structure and ground state.", "Against the structure on which the magnetic orders were first compared, the lowest one's relaxation strains the crystal by up to 3.5% and shifts atoms by up to 0.12 Å."]}}